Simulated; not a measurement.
{"formula": "BaWO4", "space_group": "I4_1/a", "property": "relaxed structure and ground state", "method": {"name": "PBE", "program": "VASP 6.6.1", "in_general": "The crystal is relaxed with density functional theory in VASP, a plane-wave PAW code, using PBE, a GGA functional, with spin. DFT starts from a learned potential's guess (PET-MAD or PET-OMat) where that lies near the starting structure, and from the starting structure too where the guess goes far. A few collinear magnetic orders are tried wherever a moment survives, and the relaxation keeps the starting symmetry unless such an order lowers it. All this is at 0 K, for perfectly ordered crystals, without zero-point energy, spin–orbit coupling, a Hubbard U or long-range dispersion forces. VASP gives the energies, forces and stresses, and our own optimiser moves the atoms and the cell, with the stress corrected for the finite cutoff."}, "structure": {"origin_choice": 2, "cell": {"a": 5.691, "c": 12.868}, "sites": [["Ba", "4a", 0, 0.25, 0.125], ["W", "4b", 0, 0.25, 0.625], ["O", "16f", 0.1222, 0.0178, 0.7029]], "relaxed_in": "PBE", "starting_structure": "a calculated one from the Materials Project", "before_relaxation": {"space_group": "I4_1/a", "origin_choice": 2, "cell": {"a": 5.667, "c": 12.739}, "sites": [["Ba", "4a", 0, 0.25, 0.125], ["W", "4b", 0, 0.25, 0.625], ["O", "16f", 0.1255, 0.0193, 0.7036]]}}, "values": {"volume_Å3_per_atom": 17.36, "density_g_per_cm3": 6.14, "formation_energy_eV_per_atom": -2.681, "band_gap_eV": 4.71, "least_direct_gap_eV": 4.72, "magnetic_order": "none"}, "notes_on_the_results": {"notes": ["Relaxed BaWO₄: space group I4_1/a, 12 atoms in the primitive cell, 17.36 Å³ per atom, 6.14 g/cm³", "Neighbours: Ba has 8 O (4 at 2.78 and 4 at 2.82 Å) [BaO₈ triangular dodecahedron]. W has 4 O at 1.80 Å [WO₄ tetrahedron]. O has 1 W at 1.80 Å and 2 Ba at 2.78 and 2.82 Å.", "Formation energy: −2.681 eV per atom, from bcc Ba (space group Im-3m), bcc W (space group Im-3m) and O₂ molecules.", "Magnetism: no moments survive from a start with parallel spins.", "Band gap (PBE): 4.71 eV, indirect, from Γ to the zone-boundary point k = (0, 0, 1). The least direct gap is 4.72 eV, at Γ. Here k is in the reciprocal axes of the conventional cell."]}, "run_times": {"this_calculation": ["VASP, PBE single point, 2 runs (12 atoms): 26 s (32 k-points, spin-polarised, light settings) and 66 s (128 k-points) on 16 vCPUs (AMD EPYC).", "The learned potential PET-OMat, finite-difference Hessian to precondition DFT's relaxation (12 atoms): 11 s on 4 vCPUs (AMD EPYC).", "VASP, PBE relaxation (12 atoms, 32 k-points, 5 steps): 2.6 min on 16 vCPUs (AMD EPYC).", "VASP, PBE single point with band energies (12 atoms, 4×4×4 k-mesh, bands at 50 k-points): 93 s on 16 vCPUs (Intel Xeon).", "Together these used 92 vCPU-minutes."]}}